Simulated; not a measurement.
{"formula": "Ni2MnIn", "space_group": "Fm-3m", "property": "phonon-limited electrical resistivity", "method": {"name": "An attempt at harmonic phonons and their coupling to each spin's electrons by linear response in PBEsol, without spin–orbit coupling", "program": "dft", "known_error": "It leaves out magnons and disorder of the spins, and in our tests it gave 0.24 to 0.79 times the measured resistivities of seven magnets that are ordered at 300 K, and Fe's current a polarisation of 21%, against 77% measured in a film (arXiv:2412.20531)."}, "notes": ["It's in PBEsol since we don't run r²SCAN's linear response on magnets.", "The remaining notes are on the crystal's structure and ground state.", "r²SCAN can give a metal moments that are too large, or that the real one lacks, and can choose the wrong order."], "caution": "The crystal's structure or ground state is in some doubt; see the notes after the results.", "structure": {"cell": {"a": 6.027}, "sites": [["Ni", "8c", 0.25, 0.25, 0.25], ["Mn", "4a", 0, 0, 0], ["In", "4b", 0.5, 0.5, 0.5]], "relaxed_in": "r²SCAN", "starting_structure": "a measured one from the Crystallography Open Database"}, "values": {"resistivity_300K_microohm_cm": null}, "measured": ["The measured Curie temperature of its Mn atoms is about 315 K (quoted by Bhobe et al., arXiv:0810.1850, 2008)."], "ground_state": {"method": "r²SCAN", "program": "dft", "energy_above_hull_meV_per_atom": 49, "magnetic_order": "ferromagnetic"}, "notes_on_the_results": {"notes": ["No value is given. In PBEsol it has an imaginary harmonic phonon, of 1.2i meV at q = (0.4, 0.4, 0) in the reciprocal axes of the cell that is given, which is small enough to be an error of the meshes or the functional. In that phonon, Ni has 60% of the atoms' mean square displacement, In 24% and Mn 16%. Of the mean square motion between Ni and its nearest neighbours (In and Mn), 2% is along the bonds and the rest across them. The interpolated phonons have a larger imaginary one, of 1.5i meV at q = (0.31, 0.31, 0) in the reciprocal axes of the cell that is given, which may be a real instability or the interpolation's fault. There were 4 runs, in which the phonons' mesh, the k-points and the Fermi surface's mesh stood for supercells of the following widths. At 13, 38 and 101 Å, some phonons came out imaginary between the calculated wavevectors. At 17, 34 and 110 Å, the same happened. At 21, 42 and 110 Å, a calculated phonon was imaginary, at 1.0i meV. At 21, 63 and 110 Å, a calculated phonon was imaginary, at 1.2i meV. For the linear response, the crystal was first relaxed again in PBEsol, where its volume is 3.4% smaller. The moments within its atoms' spheres are 16% below the ground state's, and its net moment is 4.15 μB per formula unit, against the ground state's 4.84.", "The remaining notes are on the crystal's structure and ground state.", "Another structure of this formula, one built by analogy with a form of Ni₂MnGa, in space group I4/mmm, lies 5 meV per atom below the crystal."]}, "run_times": {"this_property": ["PBEsol single point (4 atoms, 6×6×6 k-mesh, spin-polarised): 6 s on 4 vCPUs (AMD EPYC).", "PBEsol relaxation, 2 runs (4 atoms, spin-polarised): 9 s (9×9×9 k-mesh, 5 steps) and 16 s (16×16×16 k-mesh, 4 steps) on 4 vCPUs (AMD EPYC).", "PBEsol DFPT electron–phonon coupling with its ground state and Boltzmann resistivity, stopped early after an imaginary phonon (4 atoms, 9×9×9 k-mesh, 3×3×3 q-mesh, spin-polarised): 7.3 min on 16 vCPUs (AMD EPYC).", "PBEsol DFPT electron–phonon coupling with its ground state and Boltzmann resistivity, stopped early after an imaginary phonon, 3 runs (4 atoms, spin-polarised): from 4.6 min (8×8×8 k-mesh, 4×4×4 q-mesh) to 31 min (15×15×15 k-mesh, 5×5×5 q-mesh) on 60 vCPUs (Intel Xeon), summing to 47 min.", "Together these used 49 vCPU-hours."]}}